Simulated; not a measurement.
{"property": "migration barrier of a dopant or an impurity", "host": "YF3", "host_structure": "orthorhombic", "guest": "Zr", "defect": "interstitial Zr", "charge": 4, "unpaired_electrons": 0, "choice_of_charge": "A rough first look in r²SCAN tried the charges +4, +3 and +2. This one was taken as the lowest of those over part of the gap. It needn't be the stable one at a given Fermi level.", "definition": "The highest point of the lowest path that was found on which the guest can travel without end in at least one direction, counted from the defect's lowest form (a form is a relaxed local minimum), at a fixed charge and spin. As for diffusion in equilibrium, the path needn't pass through that form, though a guest that starts there has to get out of it first. The guest may take a host atom's site while that atom stays beside it (within 3.3 Å for the lowest form, unless the path has a lower one, and about 4.6 Å on the way, or 0.3 Å more in the larger cell). It leaves out the energy to form the defect, and any trapping at others.", "method": "Plane-wave PAW DFT in our DFT code, on the host's r²SCAN lattice, with the supercell fixed and all atoms free. Forms were relaxed from many starts and joined by climbing-image elastic bands, in r²SCAN at 420 eV, in 64 sites with one mean-value k-point. The search then went on from its low forms and hops in 256 sites with the Γ point. In all it took 193 relaxations and 185 bands in r²SCAN. r²SCAN's barrier is from single points on the deciding structures, at 520 eV with one mean-value k-point. HSE06's adds to each of those the change from r²SCAN to HSE06 in the 64-site cell, where both relaxed the forms and the bands. HSE06 had no search of its own. The barrier has no spin polarisation. Single points at 420 eV, with the searches' k-points, then tested the lowest form and the highest saddle against r²SCAN's triplet and, if that lay under 2.5 eV above, against a start with opposite spins. Warnings about magnetism can come from those. A charged cell has a uniform background, and no correction, which would nearly cancel in a barrier. There is no zero-point, thermal, spin–orbit or added dispersion term.", "known_errors": "Against measured barriers of interstitials, r²SCAN missed 13 in covalent semiconductors, mostly silicon, by 0.11 eV on average (at worst 0.75 too low); 5 of H, Li and He in TiO₂, SnO₂ and In₂O₃ by 0.42 eV on average (at worst 1.15 too low); and 10 loosely measured ones, most in nitrides, by 0.43 eV on average (at worst 1.15 too low). HSE06 did about as well. None was of a halogen or in HfO₂, ZrO₂ or Al₂O₃, and a measured barrier can include trapping or be along a harder direction. The search can miss a lower form or path. A second one, with other random starts and twice the effort, moved 3 of 97 barriers by over 0.1 eV. VASP, on the same structures, came within 0.02 eV of 18 r²SCAN barriers of closed-shell defects in hosts with a gap, on average, and 0.11 at worst.", "doubts": ["Some of these results are doubtful; see the notes after them."], "migration_barrier_eV": {"r2SCAN": 1.48, "HSE06": 1.57}, "r2SCAN_barrier_is_for_travel": "along [0 1 0]", "directions": {"about": "These are r²SCAN's as relaxed, and those by extent count from form A. Directions and planes are in the conventional cell, and stand for their equivalents, which together may span more dimensions than one path does. All but the lowest had a lighter search, and so are upper bounds.", "r2SCAN_barriers_by_extent_of_travel_eV": {"along [0 1 0]": 1.48, "in all three dimensions": 1.86}}, "path": {"about": "Structures and energies here are r²SCAN's as relaxed, before the final single points, and energies count from form A. A letter stands for all of a form's copies by symmetry, and a hop may be taken either way. Up to five of the lowest forms are listed, with those on the path. Other atoms than those named may lie well off their sites.", "forms": {"A": {"r2SCAN_energy_eV": 0.0, "is": "Zr between the sites. Nearest to the guest are 8 F at 2.02 to 2.21 Å."}, "B": {"r2SCAN_energy_eV": 0.03, "is": "Zr between the sites. Nearest to the guest are 8 F at 2.01 to 2.18 Å."}, "C": {"r2SCAN_energy_eV": 0.05, "is": "Zr between the sites, with a displaced Y atom 3.2 Å from it. Nearest to the guest are 8 F at 2.00 to 2.31 Å."}, "D": {"r2SCAN_energy_eV": 0.08, "is": "Zr between the sites. Nearest to the guest are 9 F at 2.01 to 2.32 Å."}, "E": {"r2SCAN_energy_eV": 0.36, "is": "Zr between the sites. Nearest to the guest are 8 F at 1.96 to 2.20 Å."}, "F": {"r2SCAN_energy_eV": 0.91, "is": "Zr between the sites. Nearest to the guest are 8 F at 1.96 to 2.25 Å."}, "G": {"r2SCAN_energy_eV": 1.26, "is": "Zr 1.0 Å from a site of F, with a displaced F atom 1.9 Å from it. Nearest to the guest are 8 F at 1.95 to 2.18 Å."}}, "hops": [{"hop": 1, "between": ["A", "E"], "largest_moves": "F by 1.1 Å, F by 1.0 Å and Zr by 0.9 Å", "r2SCAN_energies_along_it_eV": [0.0, 0.12, 0.24, 0.28, 0.4, 0.47, 0.42, 0.36]}, {"hop": 2, "between": ["F", "E"], "largest_moves": "Zr by 1.2 Å and F by 1.0 Å", "r2SCAN_energies_along_it_eV": [0.91, 1.02, 0.81, 0.57, 0.43, 0.44, 0.36]}, {"hop": 3, "between": ["F", "G"], "largest_moves": "F by 1.2 Å, Y by 1.1 Å and Zr by 0.8 Å", "r2SCAN_energies_along_it_eV": [0.91, 1.07, 1.24, 1.32, 1.48, 1.42, 1.35, 1.26], "is_the_highest": true}, {"hop": 4, "between": ["B", "E"], "largest_moves": "F by 1.4 Å, F by 1.2 Å, F by 1.1 Å and Zr by 0.7 Å", "r2SCAN_energies_along_it_eV": [0.03, 0.35, 0.55, 0.67, 0.47, 0.36]}, {"hop": 5, "between": ["A", "B"], "largest_moves": "F by 1.2 Å and F by 1.0 Å", "r2SCAN_energies_along_it_eV": [0.0, 0.11, 0.15, 0.09, 0.03]}], "a_sequence_of_hops_that_repeats": [1, 2, 3, 3, 2, 4, 5], "at_the_highest_saddle": "Nearest to the guest are 7 F at 1.92 to 2.15 Å."}, "r2SCAN_as_relaxed_by_sites_in_the_supercell_eV": {"64": 1.6, "256": 1.48, "64, for the larger cell's form and saddle": 1.51}, "structures": {"about": "The cells are the host's r²SCAN ones. The atoms are those within 4.5 Å of the guest, in Å from it, as r²SCAN relaxed them. The saddle needn't lie beside the lowest form.", "space_group": "Pnma (62)", "conventional_cell_ang": [[6.374, 0.0, 0.0], [0.0, 6.862, 0.0], [0.0, 0.0, 4.377]], "supercell_ang": [[12.748, 0.0, -8.754], [-12.748, 0.0, -8.754], [0.0, 13.723, 8.754]], "lowest_form": ["Zr 0.00 0.00 0.00", "F -0.83 -1.52 1.03", "F 0.00 2.02 -0.24", "F -1.54 -0.18 -1.31", "F 2.01 0.31 -0.12", "F 0.57 0.63 1.87", "F 1.06 -1.78 -0.41", "F -1.89 0.71 0.86", "F 0.58 0.43 -2.09", "Y 0.81 -1.80 -2.59", "F -1.19 -2.66 -1.50", "Y -2.84 -1.72 -0.11", "Y 2.27 2.32 0.77", "Y -1.23 2.12 -2.35", "F 2.44 -1.36 1.95", "F -1.34 -0.19 3.20", "Y 0.46 -1.61 3.06", "Y -1.31 2.07 2.62", "F 0.62 3.19 2.01", "F 2.92 -1.47 -2.17", "Y 3.74 -1.34 0.10", "F 3.04 2.11 -1.47", "F 0.75 3.21 -2.40", "F 0.70 -3.57 1.90", "F -2.42 3.20 0.92", "F -3.30 1.99 -1.47", "F 4.04 0.81 0.90", "F -0.66 -1.34 -3.97", "F -3.63 -1.46 2.01", "F -2.50 0.68 -3.57", "F -4.42 -0.16 -0.21", "F -1.44 -2.81 3.12"], "highest_saddle": ["Zr 0.00 0.00 0.00", "F -1.75 0.17 -0.79", "F 1.74 0.03 -1.08", "F 1.17 1.28 1.10", "F 0.03 -1.80 -1.00", "F 1.31 -1.15 1.14", "F -1.16 -0.95 1.46", "F 0.01 1.83 -1.12", "F -1.49 1.29 1.63", "Y 0.39 0.11 3.12", "Y -0.24 0.76 -3.26", "Y 3.34 0.10 0.64", "F -1.72 -1.08 -2.73", "Y -3.38 0.16 0.67", "F -0.65 -3.41 0.81", "F -2.96 -1.99 -0.17", "F -0.69 3.56 0.66", "Y 1.49 -3.44 0.10", "F -2.17 1.57 -2.64", "F 0.14 -2.12 3.14", "F -3.06 2.28 -0.17", "F 3.30 -2.02 -0.17", "F 2.53 0.14 2.94", "F 0.19 2.33 3.10", "F 1.19 -0.93 -3.59", "F 3.24 2.19 -0.22", "Y 1.54 3.66 0.06", "F 1.71 1.55 -3.26", "Y -1.76 -3.27 -1.69", "Y -1.79 3.59 -1.53", "F -4.24 0.07 -1.46"]}, "notes_on_the_results": {"doubts": ["The lowest form's or the saddle's largest moves, in the smaller cell and then in HSE06, add up to over 0.8 Å, so HSE06's value is less sure."]}, "warnings_in_any_run_including_those_set_aside": {"cutoff_below_recommended": "The cutoff of 420 eV is below the recommended 500 eV.", "changed_orbitals": "An atom's p, d or f electrons moved to other orbitals or atoms between two SCF runs.", "changed_spin": "The magnetic moment of an atom or the cell changed by 0.1 Bohr magnetons between two SCF runs.", "neb_end_point": "The last end point has a residual force of 1.38 eV/Å, so the barrier from this end point is underestimated.", "barrier_in_doubt": "The path is highest at an end point, so it has no barrier, to the accuracy of force_tolerance."}, "run_times": ["a first look at one charge, with several r²SCAN relaxations side by side, in our DFT code (65 atoms): 265 s on 16 vCPUs (AMD EPYC).", "a stretch of the search, which is many r²SCAN relaxations and elastic bands, in our DFT code, 5 runs (65 to 257 atoms): 403 to 6,471 s each on 16 vCPUs (AMD EPYC).", "r²SCAN single point, in our DFT code, 2 runs (65 atoms): 15 s each on 16 vCPUs (AMD EPYC).", "r²SCAN single point, at the higher cutoff and on the finer mesh, in our DFT code, 5 runs (257 atoms): 75 to 97 s each on 16 vCPUs (AMD EPYC).", "relaxations in r²SCAN and then in HSE06, in our DFT code, 3 runs (65 atoms): 47 to 63 s each on 16 vCPUs (AMD EPYC).", "elastic bands in r²SCAN and then in HSE06, with their ends' relaxations, in our DFT code, 2 runs (65 atoms): 252 to 327 s each on 16 vCPUs (AMD EPYC).", "HSE06 single point, in our DFT code (65 atoms): 32 s on 16 vCPUs (AMD EPYC).", "r²SCAN single points that test a closed shell against spin-polarised states, in our DFT code, 3 runs (65 to 257 atoms): 39 to 199 s each on 16 vCPUs (AMD EPYC)."]}